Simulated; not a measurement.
{"formula": "BaBiCoO4", "space_group": "P-1", "property": "altermagnetism and spin splitting", "method": {"name": "r²SCAN+U (U = 2.3 eV on Co)", "program": "dft", "known_error": "Its classing of a given order agreed with a second analysis for all 137 antiferromagnets in our tests, so it is as sure as the calculated order and structure."}, "notes": ["The values leave out spin–orbit coupling.", "The remaining notes are on the crystal's structure and ground state.", "In our tests on oxides, the gap in r²SCAN with a U missed measured ones by 0.5 eV on average, and was about as often too wide as too narrow.", "r²SCAN+U can choose the wrong magnetic order, or give one to a crystal that really has none.", "With a U, an order of the d orbitals can distort a crystal far more than it really does."], "values": {"is_altermagnet": false, "largest_spin_moment_within_a_sphere_μB": 2.73}, "structure": {"cell": {"a": 5.491, "b": 6.892, "c": 7.671, "alpha": 65.92, "beta": 77.62, "gamma": 89.33}, "sites": [["Ba", "2i", 0.2457, 0.2387, 0.0244], ["Bi", "2i", 0.4058, 0.2322, 0.5298], ["Co", "2i", 0.1387, 0.6725, 0.2937], ["O", "2i", 0.0638, 0.0933, 0.7338], ["O", "2i", 0.2241, 0.5741, 0.1141], ["O", "2i", 0.2343, 0.5038, 0.5512], ["O", "2i", 0.438, 0.8711, 0.2309]], "relaxed_in": "r²SCAN+U (U = 2.3 eV on Co)", "starting_structure": "a calculated one from the Alexandria database"}, "ground_state": {"method": "r²SCAN+U", "program": "dft", "energy_above_hull_meV_per_atom": 92, "magnetic_order": "antiferromagnetic"}, "notes_on_the_results": {"notes": ["In the calculated order, spins are parallel out to 3.14 Å, and opposed in all of the Co–Co pairs at 5.40 Å and in all at 5.49 Å. The real crystal's pattern can be another.", "It isn't an altermagnet, since a translation takes one spin's atoms to the other's, which makes the two spins' bands the same at every k-point. None of the orders that were searched is one.", "The remaining notes are on the crystal's structure and ground state.", "The crystal's relaxation began in space group P2_1/m with 14 atoms in the primitive cell, and didn't keep that symmetry."]}}